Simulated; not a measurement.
{"formula": "Sm2O2(CN2)", "space_group": "P-3m1", "property": "barrier to an ion's migration", "of": {"ion": "O", "charge": -2, "mechanism": "vacancy", "path": "the easiest"}, "method": {"name": "r²SCAN in a supercell, on paths from nudged elastic bands in the learned potential PET-OMat", "program": "Our DFT code, with UPET 0.3.1 and ASE 3.30 for the paths", "known_error": "For doubly charged ions in crystals without moments we have compared only four barriers with measurements, which plain r²SCAN missed by 0.1 to 0.3 eV, three of them too low."}, "notes": ["The barrier is the least energy, above the lowest form of one isolated vacancy, at which the hops that were found join into an endless path. The energy to make the vacancy, its binding to other defects, and zero-point motion are left out.", "The supercell has 63 atoms and repeats every 10.6 Å, with the crystal's lattice held. The vacancy is made by removing O²⁻, against a uniform background charge, so no polaron goes with it.", "The potential's own figures and the size corrections come from structures that the learned potential PET-OMat relaxed and DFT didn't. The potential was trained on PBE, and has no notion of charge.", "Each energy has its own size correction, for the strain between the defect and its periodic copies, which the potential finds in a cell of 252 atoms. By a sum over point charges, the charge's interaction with its copies makes the barrier too high by about 0.5 eV divided by the static permittivity, which wasn't calculated.", "The search follows a limited number of forms and hops, and can miss a lower path.", "Fixed settings of the search for hops, unless a run says otherwise: BFGS relaxes the defect's forms to 0.015 eV/Å or for 150 steps, whichever comes first. Each hop is first relaxed halfway along, in up to 5 of the roomiest ways past the atoms in between. Only hops that may bear on a barrier, and a few more, get a band, by one of those ways. Another way gets one only if its middle lies below that band's top, so a lower way can be missed. A band starts with 5 to 9 images between its ends, and has springs of 1 eV/Å² and the improved tangent. FIRE moves it to 0.3 eV/Å or for 25 steps, and then, with its top image climbing and looser limits for the others, to 0.04 eV/Å or for 80 steps. A band that passes a resting place is split there. A top image that hasn't settled is then moved on its own, by BFGS. A hop is given up if its ends relax to other places, if over 0.12 eV/Å is left on its top image, or if an atom jumps over 2.2 Å between images. In a larger cell BFGS relaxes each form and saddle to 0.01 eV/Å or for 110 steps, with a saddle kept from moving along its unstable mode, or along its band if none is found. It counts as lost there if its fastest atom's distance to one of its 4 nearest neighbours changes by over 0.3 Å. Any band still running 120 minutes into the search is stopped, and so is any relaxation at 180 minutes.", "Fixed settings of the denser bands in PET-OMat: up to 12 hops that still have no saddle, and may decide the easiest path or the barrier that was asked for, get such bands from two starts, and keep the lower. Those have 7 to 35 images between their ends, whatever number the run has set, and springs of 5 eV/Å². FIRE moves them whole for up to 250 steps, and only then do their top images climb, by BFGS. They are given up 220 minutes into the search, and in this potential the search's other two limits on time are 180 minutes longer than usual.", "Fixed settings of DFT's correction of a hop: it takes up to 10 quasi-Newton steps, which start from the potential's force constants and move no atom over 0.2 Å. They end once the next is predicted to change the energy by under 0.02 eV, or 0.06 after the last that is allowed, and that change is added. A saddle whose first forces reach 0.15 eV/Å (rms) is also tested by a step off it, if any step is left.", "The remaining notes are on the crystal's structure and ground state.", "Sm is calculated as trivalent, with its 4f electrons held in the core, so their moment and levels are left out. Its PAW file is pslibrary's, regenerated with an added f projector that was set by agreement with VASP.", "Sm's empty 4f level may really lie below the conduction band, and narrow the gap.", "The gap in r²SCAN is usually too narrow, unless a real 4f level lies inside it."], "caution": "Some of these results are doubtful; see the notes after them.", "structure": {"cell": {"a": 3.828, "c": 8.269}, "sites": [["Sm", "2d", "1/3", "2/3", 0.3207], ["C", "1a", 0, 0, 0], ["O", "2d", "1/3", "2/3", 0.6031], ["N", "2c", 0, 0, 0.1485]], "relaxed_in": "r²SCAN", "starting_structure": "a calculated one from the Materials Project"}, "values": {"barrier_eV": 0.6, "path_crosses_the_crystal": "in the ab plane", "hops_calculated_in_DFT": [{"between": "two O sites", "length_Å": 2.79, "saddle_above_the_lowest_form_eV": 0.6}], "neighbours_of_the_moving_ion": {"at_the_limiting_saddle": "2 Sm at 2.16 Å and 4 O at 3.00 Å", "nearest_other_atom_there": "Sm at 3.32 Å", "nearest_Sm_there_had_they_not_moved": "1.85 Å", "nearest_Sm_when_it_is_on_its_lattice_site": "4 at 2.30 to 2.34 Å"}, "size_correction_in_the_barrier_eV": -0.07, "by_the_learned_potential_alone": {"barrier_eV": 0.73, "energies_along_the_limiting_hop_without_size_correction_eV": [0.0, 0.19, 0.62, 0.8, 0.62, 0.2, 0.01], "limiting_hop_bows_by_Å": 0.0}}, "ground_state": {"method": "r²SCAN", "program": "our DFT code", "energy_above_hull_meV_per_atom": 0, "magnetic_order_without_4f_moments": "none"}, "repeats": [{"of": "a search for hops corrected by DFT", "report": ["Barrier for O by vacancies, with the same supercell, vacancy and saddle calculated again in VASP: 0.59 eV. The barrier includes the same −0.07 eV for the cell's size, from structures that the potential relaxed and DFT didn't. Whether the vacancy gives up its charge to the crystal's bands was tested only in our DFT code.", "The f projector that our DFT code uses for Sm was set by agreement with VASP, so the two codes aren't wholly independent here.", "Only the lowest vacancy and the limiting saddle were repeated. The hops, and any correction for the cell's size, come from structures that the potential relaxed and DFT didn't."]}], "notes_on_the_results": {"notes": ["On the potential's vacancy and saddle, r²SCAN found forces of 0.19 eV/Å (rms). Relaxing them in r²SCAN moved atoms by up to 0.06 Å. That took 2 steps for the vacancy and 1 step for the saddle.", "Of 2 candidate hops, the potential has a finished band for 1. Those with no finished band include one of 3.83 Å along a, whose roughly relaxed middle lies at 2.70 eV.", "No barrier is given for all three directions, since O's sites don't join up in all three directions by hops of up to 6.3 Å, the longest that the search follows.", "In the supercell the potential has 0.80 eV for the saddle that limits its own easiest path, and on the same structures, with no atom moved, a second potential, MACE-MPA-0, has 0.86 eV."]}, "run_times": {"this_property": ["The learned potential PET-OMat, relaxations and nudged elastic bands for a vacancy's hops, then single points of the smaller cell in MACE-MPA-0 (62 atoms, at least 1 path, minima and saddles relaxed again with 251 atoms): 3.1 min on 16 vCPUs (AMD EPYC).", "The learned potential PET-OMat, finite-difference Hessian to precondition DFT's steps, 2 runs (62 atoms): 71 to 72 s each on 4 vCPUs (AMD EPYC).", "Our DFT code, r²SCAN single point, 5 runs (62 atoms, 1 k-point, charged cell): 18 to 19 s each on 4 vCPUs (AMD EPYC), summing to 93 s.", "Together these used 66 vCPU-minutes."]}}